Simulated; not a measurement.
{"formula": "EuNb8O14", "space_group": "Pbam", "property": "band gap", "method": {"name": "HSE06, without phonons or spin–orbit coupling", "program": "our DFT code", "known_error": "In our tests on three rock-salt chalcogenides of divalent europium, HSE06's gap was 1 to 1.5 eV narrower than the measured one, and we have no test on its other compounds."}, "notes": ["The least direct gap is taken within one spin.", "With divalent europium this gap depends on the code: VASP's is usually about 0.3 eV narrower than our DFT code's.", "HSE06 with spin–orbit coupling isn't set up here for magnets.", "The remaining notes are on the crystal's structure and ground state.", "r²SCAN can make the volume of a compound of divalent Eu 5% too small.", "r²SCAN can choose the wrong magnetic order in a metal."], "caution": "The crystal's structure or ground state is in some doubt; see the notes after the results.", "structure": {"cell": {"a": 9.222, "b": 10.292, "c": 5.949}, "sites": [["Eu", "2a", 0, 0, 0], ["Nb", "4g", 0.1197, 0.3352, 0], ["Nb", "4h", 0.1161, 0.8369, 0.5], ["Nb", "8i", 0.1258, 0.5766, 0.2312], ["O", "2b", 0, 0, 0.5], ["O", "2d", 0, 0.5, 0.5], ["O", "4g", 0.2344, 0.1504, 0], ["O", "4h", 0.2335, 0.6805, 0.5], ["O", "8i", 0.0053, 0.7535, 0.2463], ["O", "8i", 0.2379, 0.9141, 0.2456]], "relaxed_in": "r²SCAN", "starting_structure": "a calculated one from the Materials Project"}, "values": {"band_gap_eV": 0.89, "gap_type": "between opposite spins", "valence_top_at": "Γ", "conduction_bottom_at": "Γ", "least_direct_gap_eV": 0.92, "least_direct_gap_at": "Γ", "band_gap_with_spin_orbit_eV": null}, "ground_state": {"method": "r²SCAN", "program": "our DFT code", "energy_above_hull_meV_per_atom": 0, "band_gap_eV": 0.0, "magnetic_order": "ferromagnetic", "kind_of_order_is_decided_in_this_method": false}, "notes_on_the_results": {"notes": ["The valence top is in the majority spin, and the conduction bottom in the other.", "The structure was relaxed as a metal's, since r²SCAN leaves it no gap.", "The remaining notes are on the crystal's structure and ground state.", "The magnetic order is undecided, since the lowest states are too close to rank with confidence.", "r²SCAN puts europium's filled 4f states too high, which often closes a gap, and then makes its magnetic order unreliable. In that functional the crystal's electrons nearly fill whole bands, so the real one may well be a semiconductor."]}, "run_times": {"this_property": ["Our DFT code, HSE06 single point with band energies, 2 runs (46 atoms, 24 k-points, spin-polarised): 2.1 min (bands at 5 k-points) and 2.2 min (bands at 7 k-points) on 32 vCPUs (AMD EPYC).", "Our DFT code, PBEsol+U single point (46 atoms, 8 k-points, spin-polarised): 58 s on 4 vCPUs (AMD EPYC).", "Our DFT code, HSE06 single point (46 atoms, 24 k-points, spin-polarised): 10 min on 32 vCPUs (AMD EPYC).", "Together these used 7.9 vCPU-hours."]}}